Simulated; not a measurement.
{"formula": "Rb2HfCl6", "space_group": "Fm-3m", "property": "electric field gradients and quadrupole couplings", "method": {"name": "r²SCAN+rVV10", "program": "dft", "known_error": "In our tests on 74 crystals, 83 quadrupole couplings of various elements lay typically 10% from the measured ones, and within 25% four times in five, though small ones can be far off."}, "notes": ["The gradients are for atoms at rest. Vzz is the tensor's principal value of largest size. A coupling is the size of eQVzz/h, for the isotope's tabulated quadrupole moment Q (Stone, IAEA, INDC(NDS)-0833, 2021).", "Spin–orbit coupling is left out, which can move the gradients at and beside Hf. In our tests it moved some heavy elements' by next to nothing, and Bi's in Bi₂Se₃ by over half.", "The remaining notes are on the crystal's structure and ground state.", "The gap of a halide in r²SCAN+rVV10 is typically 25 to 35% too narrow, by our tests.", "With spin–orbit coupling a gap in r²SCAN+rVV10 is usually too narrow, so it needn't be nearer the real one than the gap without."], "values": {"sites": {"Rb": {"Vzz_1e21_V_per_m2": 0.0}, "Hf": {"Vzz_1e21_V_per_m2": 0.0}, "Cl": {"Vzz_1e21_V_per_m2": 4.57, "asymmetry": 0.0, "Vzz_axis": "along ⟨100⟩ (towards a neighbouring Hf)", "isotope": "35Cl", "quadrupole_coupling_size_MHz": 9.02, "highest_NQR_line_MHz": 4.51}}}, "structure": {"cell": {"a": 10.025}, "sites": [["Rb", "8c", 0.25, 0.25, 0.25], ["Hf", "4a", 0, 0, 0], ["Cl", "24e", 0.2442, 0, 0]], "relaxed_in": "r²SCAN+rVV10", "starting_structure": "a calculated one from the Alexandria database"}, "ground_state": {"method": "r²SCAN+rVV10", "program": "dft", "energy_above_hull_meV_per_atom": 0, "magnetic_order": "none"}, "notes_on_the_results": {"notes": ["Among the atoms of Cl, Vzz lies along 3 different directions.", "By Löwdin's projections, Cl's p orbital along the axis of Vzz holds 1.76 electrons, and the two across it 1.87 each on average. These counts move charge from anions to cations, so they compare only between sites with like neighbours, and to about 0.03 electron. In our tests an imbalance of under 0.2 electron followed the gradient poorly."]}, "run_times": {"this_property": ["r²SCAN+rVV10 single point with electric field gradients (9 atoms, 6×6×6 k-mesh): 17 s on 4 vCPUs (Intel Xeon).", "r²SCAN+rVV10 single point (9 atoms, 6×6×6 k-mesh): 18 s on 4 vCPUs (Intel Xeon).", "Together these used 2.3 vCPU-minutes."]}}